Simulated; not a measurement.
{"series": "The residual resistivity of aluminides with Rh on sites of the other element, about 12 for each 100 of all the crystal's sites", "what_changes": "the host", "about": "These values are gathered from the members' own records, and the series may have further members that aren't given here. A pair of members is compared in the methods that have both. The methods disagree on it if two put it in opposite orders, each by more than any stated margin, and it's otherwise too close to tell if one is within that margin. Signs are counted likewise. A percentage is null where the mean size is within the margin. Agreement between methods doesn't show that they're right.", "quantities": [{"quantity": "the residual resistivity, in µΩ·cm", "methods_and_checks": ["The Kubo–Greenwood formula on plane-wave DFT in VASP, with our own extrapolation from an added scattering rate η to none, in three random supercells of about 200 sites, with their atoms at rest after relaxations by a learned potential and then PBEsol. The cells' scatter leaves a value unsure by several per cent or more, in all the methods alike, so close members' order is unsure. We didn't calculate whether a crystal would hold so much disorder. We compared about 680 of our results with about 3 defects for each 100 sites, in PBEsol, with the dilute limit by another method and program, which they needn't match exactly. In hosts with ample carriers, about 530 defects with no spin gave a median of 0.99 times that limit, with four fifths between 0.78 and 1.22 times, and all between 0.3 and 2.5. Another 70 weak scatterers, whose limit is under 5 µΩ·cm, gave 0.8 to 2.3 times, and 34 that were run with spin 0.2 to 1.9. In semimetals and other hosts with few carriers, 46 gave 0.1 to 3.3 times. That leaves out the cases that we call unresolved and ten whose guests lay in another place, and no larger amount was compared. The functionals share these errors, so their spread is no bound on them. This method narrowly passed its lab check on crystals. r²SCAN (or PBEsol, for three with moments) was off by a factor of 1.32 on average, where our limit for passing is 1.35, against the measured residual resistivities of 21 crystals with 2 to 26% of vacancies or solutes. It gave 0.6 to 1.3 times the measured value, but 3.5 times for one nitride whose perfect crystal is unstable. It put in the right order all ten pairs that differ only in amount, and whose measured values differ by over 20%. None had interstitials or exchanged atoms, and none was of NiAl, TiN, Ru, Mo, Rh or Ir."], "members": [{"member": "CuAl2 (θ phase), with 11.9 for each 100 of all its sites, which is 36% of its Cu sites", "r²SCAN": 23.6, "PBEsol": 22.4, "LDA": 22.0}, {"member": "NiAl (CsCl type), with 11.8 for each 100 of all its sites, which is 24% of its Ni sites", "r²SCAN": 22.1, "PBEsol": 21.7, "LDA": 21.8}], "agreement": {"margin": 2.0, "all methods": {"on_each_member's_sign": {"agree": 2, "disagree": 0}, "on_each_pair's_order": {"agree": 0, "disagree": 0, "too_close_to_tell": 1}}, "PBEsol against r²SCAN": {"on_each_member's_sign": {"agree": 2, "disagree": 0}, "on_each_pair's_order": {"agree": 0, "disagree": 0, "too_close_to_tell": 1}, "mean_difference": -0.8, "mean_absolute_difference_as_percent_of_the_mean_size": 3.5, "mean_absolute_difference_in_changes_between_members_as_percent_of_their_mean_size": null}, "LDA against r²SCAN": {"on_each_member's_sign": {"agree": 2, "disagree": 0}, "on_each_pair's_order": {"agree": 0, "disagree": 0, "too_close_to_tell": 1}, "mean_difference": -0.95, "mean_absolute_difference_as_percent_of_the_mean_size": 4.2, "mean_absolute_difference_in_changes_between_members_as_percent_of_their_mean_size": null}}}]}